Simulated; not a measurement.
{"formula": "La2Pd12Sb7", "space_group": "P-3", "property": "electric field gradients and quadrupole couplings", "method": {"name": "r²SCAN", "program": "our DFT code", "known_error": "In our tests on 74 crystals, 83 quadrupole couplings of various elements lay typically 10% from the measured ones, and within 25% four times in five, though small ones can be far off."}, "notes": ["The gradients are for atoms at rest. Vzz is the tensor's principal value of largest size. A coupling is the size of eQVzz/h, for the isotope's tabulated quadrupole moment Q (Stone, IAEA, INDC(NDS)-0833, 2021). A site's number counts its element's sites in the structure's order.", "Spin–orbit coupling is left out, which can move the gradients at and beside Sb. In our tests it moved some heavy elements' by next to nothing, and Bi's in Bi₂Se₃ by over half."], "caution": "Some of these results are doubtful; see the notes after them.", "structure": {"cell": {"a": 10.485, "c": 4.388}, "sites": [["La", "2d", "1/3", "2/3", 0.2646], ["Pd", "6g", 0.0598, 0.4351, 0.7342], ["Pd", "6g", 0.122, 0.2541, 0.2901], ["Sb", "1a", 0, 0, 0], ["Sb", "6g", 0.1069, 0.7048, 0.7735]], "relaxed_in": "r²SCAN", "starting_structure": "a calculated one from the Alexandria database"}, "values": {"sites": {"La": {"Vzz_1e21_V_per_m2": -1.57, "asymmetry": 0.0, "isotope": "139La", "quadrupole_coupling_size_MHz": 7.84, "highest_NQR_line_MHz": 1.68}, "Pd1": {"Vzz_1e21_V_per_m2": -0.96, "asymmetry": 0.64, "isotope": "105Pd", "quadrupole_coupling_size_MHz": 15.3, "highest_NQR_line_MHz": 4.3}, "Pd2": {"Vzz_1e21_V_per_m2": 2.73, "asymmetry": 0.96, "isotope": "105Pd", "quadrupole_coupling_size_MHz": 43.6, "highest_NQR_line_MHz": 11.6}, "Sb1": {"Vzz_1e21_V_per_m2": 11.0, "asymmetry": 0.0, "Vzz_axis": "along c", "isotope": "121Sb", "quadrupole_coupling_size_MHz": 144, "highest_NQR_line_MHz": 43.2}, "Sb2": {"Vzz_1e21_V_per_m2": 6.35, "asymmetry": 0.61, "Vzz_axis": "at 21° to its shortest bond (to Pd)", "isotope": "121Sb", "quadrupole_coupling_size_MHz": 83.4, "highest_NQR_line_MHz": 23.5}}}, "ground_state": {"method": "r²SCAN", "program": "our DFT code", "energy_above_hull_meV_per_atom": 5, "magnetic_order": "none"}, "notes_on_the_results": {"notes": ["By Löwdin's projections, Sb1's p orbital along the axis of Vzz holds 1.05 electrons, and the two across it 1.10 each on average; Sb2's p orbital along the axis of Vzz holds 1.13 electrons, and the two across it 1.20 each on average. These counts move charge from anions to cations, so they compare only between sites with like neighbours, and to about 0.03 electron. In our tests an imbalance of under 0.2 electron followed the gradient poorly.", "The gradient at Pd1 and Pd2 is what is left of large parts that cancel. In our repeats of gradients over 0.3 × 10²¹ V/m² that passed our other checks, our DFT code's and VASP's sizes differed by over a quarter at 3 of 36 sites of Pd and 12 of 55 of Pt.", "At La, Pd1 and Pd2, a coarser mesh of k-points may change the gradient by up to a quarter, or by 0.04 × 10²¹ V/m² where it is small.", "Where the asymmetry is near 1, Vzz's sign and axis say little."]}, "run_times": {"this_property": ["Our DFT code, r²SCAN single point with electric field gradients, 2 runs (21 atoms): 35 s (275 k-points) and 69 s (468 k-points) on 16 vCPUs (Intel Xeon).", "Our DFT code, r²SCAN single point (21 atoms, 275 k-points): 61 s on 16 vCPUs (Intel Xeon).", "Together these used 44 vCPU-minutes."]}}